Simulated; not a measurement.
{"material": "amorphous Si₄₉C₄₀N₁₁ at 2.613 g/cm³", "nominal_atomic_percent": {"C": 40.0, "N": 11.0, "Si": 49.0}, "how_its_cells_were_made": "Learned potentials (NEPs) cooled 6 melts of about 100 atoms (starting temperature 3500 to 4500 K) at 8.9 to 120 K/ps, at the stated density. Of several coolings of each, the amorphous one of lowest energy was annealed by the learned potential PET-MAD. The amorphous ones were 6 from the NEP fitted to PBEsol. VASP, in r²SCAN+rVV10 without spin, then relaxed each glass's atoms at 0 K. Springs hindered gas molecules from forming while it was hot. The density is an input. So fast a quench leaves far more dangling bonds than a real film has, and the composition may really crystallise or unmix.", "cell": "Number 2 of 6. One cell's values scatter about the glass's.", "atoms_in_the_cell": {"C": 40, "N": 12, "Si": 49}, "structure": {"method": "A learned potential's quench, last relaxed in r²SCAN+rVV10 by our DFT code.", "cubic_cell_side_angstrom": 10.877, "positions_angstrom": {"C": [[9.24, 6.57, 4.79], [9.29, 9.29, 3.55], [7.15, 8.23, 6.43], [9.63, 7.07, 1.62], [4.33, 6.26, 2.7], [7.52, 9.62, 0.83], [10.77, 8.74, 3.7], [0.18, 4.28, 5.98], [9.94, 9.32, 6.63], [1.73, 7.89, 1.44], [8.46, 9.17, 9.04], [0.46, 5.61, 10.33], [3.03, 7.23, 9.54], [2.81, 9.73, 7.88], [1.21, 2.46, 0.01], [7.39, 1.45, 9.97], [4.08, 7.92, 5.13], [5.66, 3.93, 0.16], [0.65, 8.51, 9.8], [1.83, 10.47, 5.45], [4.82, 9.76, 2.76], [7.98, 4.59, 2.62], [6.16, 5.47, 5.27], [8.46, 1.2, 7.43], [10.69, 10.22, 7.61], [9.99, 3.45, 8.73], [2.65, 4.94, 0.92], [2.51, 4.23, 8.54], [5.15, 10.41, 5.9], [5.45, 9.19, 8.93], [9.41, 1.39, 1.96], [3.2, 5.0, 5.49], [6.99, 7.57, 3.35], [1.17, 7.38, 6.43], [1.37, 5.99, 3.71], [10.15, 1.0, 4.78], [1.64, 0.16, 2.31], [4.2, 1.42, 9.43], [10.25, 0.42, 10.43], [1.31, 1.73, 8.11]], "N": [[8.45, 5.24, 10.43], [10.32, 4.21, 1.59], [5.97, 2.69, 5.66], [9.51, 6.41, 7.83], [3.33, 9.93, 10.86], [1.31, 2.64, 4.24], [5.21, 0.85, 1.11], [4.69, 3.65, 3.17], [7.15, 0.16, 3.39], [6.28, 6.85, 9.88], [4.72, 6.44, 7.55], [7.01, 4.05, 8.25]], "Si": [[3.76, 10.71, 1.49], [9.61, 0.32, 6.4], [6.77, 5.06, 9.91], [5.05, 7.92, 3.36], [10.53, 6.87, 3.41], [6.02, 4.04, 6.71], [9.32, 3.24, 2.65], [8.73, 8.07, 7.53], [0.74, 3.49, 7.62], [3.88, 4.81, 7.26], [0.19, 7.25, 0.34], [8.98, 5.34, 1.23], [0.03, 1.96, 9.53], [10.45, 2.87, 4.71], [1.14, 9.26, 2.47], [6.29, 10.54, 1.88], [4.61, 5.09, 4.21], [1.64, 4.33, 4.74], [10.37, 6.09, 6.3], [8.3, 8.38, 2.13], [2.31, 5.54, 9.94], [8.19, 2.72, 8.51], [4.49, 4.57, 1.56], [0.52, 8.96, 5.49], [8.13, 8.19, 4.73], [7.66, 0.09, 8.59], [5.55, 0.06, 4.2], [4.82, 7.36, 9.0], [5.57, 1.97, 10.59], [2.5, 6.3, 2.21], [3.5, 9.63, 6.02], [1.5, 0.07, 7.29], [10.26, 9.79, 9.38], [8.57, 0.62, 0.37], [9.78, 5.26, 9.27], [0.9, 4.16, 0.65], [5.26, 2.39, 4.21], [2.66, 2.4, 9.29], [5.57, 7.04, 6.13], [1.2, 0.86, 4.16], [0.38, 1.09, 1.06], [8.93, 0.27, 3.45], [4.01, 10.43, 9.26], [2.35, 8.54, 10.71], [2.51, 6.74, 5.23], [7.54, 5.79, 3.98], [6.19, 9.7, 7.19], [6.96, 8.61, 10.05], [1.82, 8.09, 8.25]]}}, "density": {"method": "It's an input.", "g_per_cm3": 2.61}, "pressure": {"method": "The static pressure at that density, in r²SCAN+rVV10 by our DFT code.", "known_error": "It was within 1.5 GPa of VASP's in 19 films. It depends on the quench, and isn't a prediction of a deposited film's stress.", "caution": "Some of these results are doubtful; see the notes after them.", "gpa": -12.3, "notes_on_the_results": {"caution": ["At this density the quenched network is strongly stretched, so the values below aren't those of a film that is free of stress."]}}, "thermal_conductivity": {"method": "Calculated by the harmonic theory of Allen and Feldman, in r²SCAN+rVV10 without spin, by our plane-wave PAW DFT code. That relaxed the cell's atoms again at its volume, to 0.003 eV/Å, and found its force constants by perturbation theory, at 500 eV and the k-point (¼, ¼, ¼). They were interpolated to 4×4×4 wavevectors. The long-ranged forces of the Born charges are left out in this cell, where the filled and empty levels at that k-point, which may be a defect's, lie within 0.5 eV, and the levels there are smeared by 0.05 eV. A mode's diffusivity sums its couplings to the others by the heat flux, and we gave that sum's delta function a Gaussian's standard deviation of 1.6 meV, which is four spacings of the lower half of the modes. The modes have Bose–Einstein statistics, and the structure is frozen at every temperature. Anharmonicity, the long free paths of sound waves, any electrons' heat and a film's interfaces are left out.", "known_error": "It failed its check, and can read far too low. For 17 films of silicon nitride, silicon and carbon at room temperature, it gave a median 0.7 of the measured value, and 0.4 to 1.0 for eight in ten. It told them apart no better than one constant does. Hydrogenated silicon came out at a third of the measured value, and a bulk diamond-like carbon at under a tenth. Three carbon films read 0.8 to 1.5 at room temperature, and 0.4 to 0.9 at 100 K.", "cautions": ["Some of these results are doubtful; see the notes after them."], "at_300_k_w_per_m_k": 1.24, "along_x_y_and_z_at_300_k_w_per_m_k": [1.2, 1.22, 1.31], "by_temperature_w_per_m_k": {"100 K": 0.505, "150 K": 0.795, "200 K": 1.0, "250 K": 1.14, "300 K": 1.24, "400 K": 1.36, "500 K": 1.43, "600 K": 1.47}, "notes_on_the_results": {"cautions": ["In this cell, halving or doubling the Gaussian changes the value at 300 K by 12%.", "In this cell, halving or doubling the Gaussian changes the value at 100 K by 26%."]}}, "run_times": ["r²SCAN+rVV10 relaxation, perturbation theory and Allen–Feldman sums in our DFT code (101 atoms): 528 s on 16 vCPUs (AMD EPYC)."]}